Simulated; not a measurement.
{"formula": "NaNpBr4", "space_group": "Imma", "property": "magnetic ground state among collinear orders", "method": {"name": "r²SCAN+rVV10", "program": "dft", "known_error": "On compounds of Ce, Yb and the actinides in our tests, it told rightly whether a magnet has a net moment or is an antiferromagnet in 29 of 41, and gave moments to 30 of 43 that have no magnetic order."}, "notes": ["The moments are spins alone, and a site's is that within a sphere whose radius is about 0.4 of its atom's shortest bond.", "The values with spin–orbit coupling rest on a further run, with no atom moved and the spins started along c. All the others leave it out. A small change in an actinide's spin doesn't show that the coupling matters little.", "A partly filled 5f shell has several states in r²SCAN, and a calculation can end in one that is up to 0.1 eV per atom above the lowest, with another gap and another ranking of the magnetic orders.", "The moments on neptunium are the spins alone, without the orbital moment, which opposes the spin and is usually as large or larger. The real moments on neptunium, and their order, may be quite different, or they may vanish.", "r²SCAN puts the filled 5f levels of neptunium too high and the empty ones too low, so the real gap may be much wider than r²SCAN's, as it was by 1.5 to 2 eV in our tests of three dioxides."], "caution": "Some of these results are doubtful; see the notes after them.", "values": {"magnetic_order": "antiferromagnetic", "kind_of_order_is_decided_in_this_method": false, "net_moment_μB_per_formula_unit": 0.0, "site_moments_μB": {"Np": [3.74, -3.74]}, "with_spin_orbit": {"sizes_of_spin_moments_μB": {"Np": 3.61}}, "without_it_on_the_same_k_points": {"sizes_of_spin_moments_μB": {"Np": 3.74}}, "list_of_orders_from_another_structure_or_filling": [{"order": "the ground state's order (spins opposed in none of the Np–Np pairs at 4.34 Å and half at 7.12 Å)", "energy_meV_per_magnetic_atom": -223}, {"order": "spins opposed in all of the Np–Np pairs at 4.34 Å and half at 7.12 Å", "energy_meV_per_magnetic_atom": -223}, {"order": "spins opposed in half of the Np–Np pairs at 4.34 Å and half at 7.12 Å", "energy_meV_per_magnetic_atom": -223}, {"order": "spins opposed in all of the Np–Np pairs at 4.34 Å and all at 7.12 Å", "energy_meV_per_magnetic_atom": -0.5}, {"order": "parallel spins", "energy_meV_per_magnetic_atom": 0}]}, "structure": {"cell": {"a": 8.123, "b": 8.679, "c": 11.706}, "sites": [["Na", "4c", 0.25, 0.25, 0.25], ["Np", "4a", 0, 0, 0], ["Br", "8h", 0, 0.0128, 0.2432], ["Br", "8i", 0.2435, 0.25, 0.9976]], "relaxed_in": "r²SCAN+rVV10", "starting_structure": "a calculated one from the Alexandria database"}, "ground_state": {"method": "r²SCAN+rVV10", "program": "dft", "energy_above_hull_meV_per_atom": 80}, "notes_on_the_results": {"notes": ["By their coarse meshes of k-points, the list's energies can be several meV off.", "The runs in the list of orders had another structure, spin state or filling of the orbitals than the ground state, so their energies don't measure the coupling of its spins.", "Spins are parallel out to 4.34 Å, and opposed in half of the Np–Np pairs at 7.12 Å and in all at 8.12 Å. The spins form alternating (101) layers, 6.7 Å apart.", "This is the lowest state found from seven collinear starts. The list's distances and energies, per Np, are from rougher runs with fewer k-points, on the structure relaxed from parallel spins. With the full k-points, and relaxed only where that promised a gain, this state lies 223 meV per Np below parallel spins. Relaxing this order promised next to no gain, so its structure is the one to which the parallel start relaxed. The list leaves out further states, from −0.3 up.", "Its orders lie further apart than couplings of spins could put them, mostly by their fillings of the 5f orbitals, so the order is in doubt."]}}